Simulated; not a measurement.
{"formula": "GdAlO3", "space_group": "Pnma", "property": "relaxed structure and ground state", "method": {"name": "PBE", "program": "dft", "in_general": "The crystal is relaxed with density functional theory in a plane-wave PAW code, using PBE, a GGA functional, with spin. DFT starts from a learned potential's guess (PET-MAD or PET-OMat) where that lies near the starting structure, and from the starting structure too where the guess goes far. A few collinear magnetic orders are tried wherever a moment survives, and the relaxation keeps the starting symmetry unless such an order lowers it. All this is at 0 K, for perfectly ordered crystals, without zero-point energy, spin–orbit coupling, a Hubbard U or long-range dispersion forces."}, "values": {"volume_Å3_per_atom": 10.65, "density_g_per_cm3": 7.24, "formation_energy_eV_per_atom": -3.248, "band_gap_eV": 3.38, "least_direct_gap_eV": 3.38, "magnetic_order": "antiferromagnetic", "net_spin_moment_μB_per_formula_unit": 0.0, "largest_atomic_spin_moment_μB": 6.8}, "structure": {"cell": {"a": 5.373, "b": 7.509, "c": 5.281}, "sites": [["Gd", "4c", 0.0443, 0.25, 0.4897], ["Al", "4a", 0, 0, 0], ["O", "4c", 0.4821, 0.25, 0.5781], ["O", "8d", 0.2117, 0.5415, 0.7123]], "relaxed_in": "PBE", "starting_structure": "a measured one from the Crystallography Open Database", "before_relaxation": {"space_group": "Pnma", "cell": {"a": 5.305, "b": 7.449, "c": 5.254}, "sites": [["Gd", "4c", 0.0378, 0.25, 0.4919], ["Al", "4a", 0, 0, 0], ["O", "4c", 0.4861, 0.25, 0.5721], ["O", "8d", 0.215, 0.5382, 0.7153]]}}, "measured": ["Measured at 295 K: a = 5.305 Å, b = 7.449 Å and c = 5.254 Å (Acta Crystallographica C, 2004; COD 2014561). The relaxed volume is 2.6% larger. In the measured cell, the relaxed fractional coordinates put every atom within 0.04 Å of its measured place."], "notes_on_the_results": {"notes": ["Relaxed GdAlO₃: space group Pnma, 20 atoms in the primitive cell, 10.65 Å³ per atom, 7.24 g/cm³", "Neighbours: Gd has 8 O at 2.31 to 2.64 Å [2 more O at 3.02 to 3.06 Å]. Al has 6 O (4 at 1.92 and 2 at 1.94 Å) [AlO₆ octahedron]. O1 has 2 Al at 1.92 Å (155° apart) and 2 Gd at 2.31 and 2.40 Å. O2 has 2 Al at 1.92 and 1.94 Å (155° apart) and 3 Gd (1 at 2.34, 1 at 2.51 and 1 at 2.64 Å). The shortest Gd–Al distance is 3.09 Å, Gd–Gd 3.69 Å and Al–Al 3.75 Å.", "Formation energy: −3.248 eV per atom, from hcp Gd (space group P6_3/mmc, antiferromagnetic in PBE, unlike the real metal), fcc Al (space group Fm-3m) and O₂ molecules.", "Magnetism: antiferromagnetic, with no net moment. Spins are opposed in all of the Gd–Gd pairs at 3.69 Å and in all at 3.79 Å. The spins form alternating (110) layers, 2.2 Å apart. The pairs that O bridges at over 140° are Gd–O–Gd at 5.09 to 5.37 Å (160 to 165°), all parallel. The moments within atomic spheres, whose radii are about 0.4 of each atom's shortest bond and so grow with it, are Gd ±6.80 μB.", "This is the lowest state found from 14 collinear starts. On the structure relaxed from parallel spins, rougher runs with fewer k-points give the states these energies in meV per Gd, by the share of Gd–Gd pairs that are opposed: this order (all at 3.69 Å, all at 3.79 Å, none at 5.09 Å, none at 5.28 Å and none at 5.37 Å), −3.6; all at 3.69 Å, half at 3.79 Å, half at 5.09 Å, none at 5.28 Å and none at 5.37 Å, −3.0; half at 3.69 Å, all at 3.79 Å, half at 5.09 Å, all at 5.28 Å and all at 5.37 Å, −2.5; all at 3.69 Å, none at 3.79 Å, all at 5.09 Å, none at 5.28 Å and none at 5.37 Å, −2.4; parallel, 0. With the full k-points, and relaxed only where that promised a gain, this state lies 3.6 meV per Gd below parallel spins. This order promised next to none, so its structure is the one to which the parallel start relaxed. The list leaves out further states, from −2.2 up.", "Band gap (PBE): 3.38 eV, direct, at Γ. The conduction bands are as low at the zone-boundary point k = (0.5, 0, 0), to within 0.01 eV. Here k is in the reciprocal axes of the conventional cell."]}, "run_times": {"this_calculation": ["PBE single point, 15 runs (spin-polarised): from 13 s (20 atoms, 36 k-points, light settings) to 44 s (40 atoms, 16 k-points, light settings) on 4 vCPUs (Intel Xeon), summing to 7.0 min.", "PBE single point, 5 runs (spin-polarised): from 6 s (40 atoms, 16 k-points, light settings) to 23 s (20 atoms, 200 k-points) on 16 vCPUs (AMD EPYC), summing to 57 s.", "PBE relaxation (20 atoms, 54 k-points, spin-polarised, 6 steps): 14 s on 16 vCPUs (AMD EPYC).", "PBE single point with band energies, 2 runs (20 atoms, 200 k-points, spin-polarised): 26 s (bands at 34 k-points) and 30 s (bands at 72 k-points) on 16 vCPUs (AMD EPYC).", "Together these used 62 vCPU-minutes."]}}